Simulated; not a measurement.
{"formula": "Ag2TeS3", "space_group": "Cmc2_1", "property": "refractive index and optical absorption", "method": {"name": "r²SCAN+rVV10 by independent particles, moved to HSE06's gap, without excitons, local fields, phonons or spin–orbit coupling", "program": "dft", "known_error": "In our tests on 54 crystals with direct gaps over 1.2 eV, it missed the refractive index measured below the gap by 3% on average, while Abbe numbers were about a quarter too high, and absorption near the edge was often only half the measured."}, "notes": ["Local fields, which are strong in a molecule or a molecular ion, would lower the index most along its bonds, and can halve the birefringence. If p, d or f levels of Te form a band edge, spin–orbit coupling mixes them, which can brighten a weak or forbidden transition, though not one that parity forbids.", "The onsets share the error of HSE06's gap. In our tests on 80 compounds of Cu or Ag, HSE06 missed the measured gap by 0.35 eV on average, and was usually too narrow.", "Coordinates of k are in the reciprocal axes of the conventional cell.", "The remaining notes are on the crystal's structure and ground state.", "r²SCAN+rVV10 puts Cu's and Ag's filled d levels too high, so such a compound's gap is typically 0.6 to 1.1 eV too narrow, and can close."], "caution": "Some of these results are doubtful; see the notes after them.", "values": {"refractive_index_at_long_wavelengths": 2.64, "electronic_permittivity": 6.97, "refractive_index_at_589_nm": 2.95, "refractive_index_at_589_nm_by_polarisation": {"along a": 3.13, "along b": 2.76, "along c": 2.95}, "birefringence_at_long_wavelengths": 0.246, "birefringence_at_589_nm": 0.364, "abbe_number": null, "onset_of_direct_absorption_at_1_per_μm_eV": 2.65, "onset_above_band_gap_eV": 0.39, "onset_of_direct_absorption_at_10_per_μm_eV": 2.83, "direct_absorption_at_589_nm_per_μm": 0, "efficiency_of_an_ideal_solar_cell_0.5_μm_thick_by_direct_absorption_percent": 8.3}, "structure": {"cell": {"a": 11.06, "b": 8.575, "c": 6.36}, "sites": [["Ag", "8b", 0.1581, 0.1452, 0], ["Te", "4a", 0, 0.2896, 0.4658], ["S", "4a", 0, 0.3168, 0.838], ["S", "8b", 0.1772, 0.1384, 0.4011]], "relaxed_in": "r²SCAN+rVV10", "starting_structure": "a calculated one from the Alexandria database"}, "ground_state": {"method": "r²SCAN+rVV10", "program": "dft", "energy_above_hull_meV_per_atom": 56, "magnetic_order": "none"}, "notes_on_the_results": {"notes": ["Every transition is moved up by 0.72 eV, which makes the least direct gap 2.54 eV, as in HSE06. The band gap in HSE06 is 2.26 eV, and without phonons nothing is absorbed between the two.", "The transition across r²SCAN+rVV10's least direct gap, at a point near k = (0, 0.44, 0), is forbidden or nearly so: its Kane energy 2|p|²/m is under 0.01 eV. The first transition at that point whose mean Kane energy is 1 eV or more lies 0.76 eV higher.", "The polarisations' onsets lie close together: their spread, from where one reaches 1 per μm to where all do, is 0.04 eV.", "Up to 10 eV, the mean ε₂, smoothed by 0.1 eV, has peaks of 10 at 3.4 eV, 6.5 at 6.3 eV and 7.0 at 8.1 eV.", "The mean index rises by 0.4067 from 656 to 486 nm, for an Abbe number of 4.8, which doesn't count, since the crystal absorbs at or near those wavelengths.", "Sunlight (AM1.5G) offers 9.5 mA/cm² above the band gap of 2.26 eV, of which a film 500 nm thick on a mirror, with no reflection at its front, absorbs 4.6 by direct transitions. With only the radiative loss of a perfect absorber with that gap, a film's efficiency would be 8.3%.", "Spin–orbit coupling, which is left out, narrows the least direct gap by 0.09 eV, and may move the onsets by as much.", "The remaining notes are on the crystal's structure and ground state.", "The crystal lies 56 meV per atom above another structure of this formula, a measured one (COD 1509712) in space group Cc."]}, "run_times": {"this_property": ["HSE06 single point with band energies (12 atoms, 36 k-points, bands at 7 k-points): 26 s on 16 vCPUs (AMD EPYC).", "r²SCAN+rVV10 single point with independent-particle optics (12 atoms, 75 k-points, 128 bands, k·p interpolation between the k-points): 72 s on 4 vCPUs (AMD EPYC).", "r²SCAN+rVV10 single point with independent-particle optics (12 atoms, 75 k-points, 1 k-point for the optics, 22 empty bands): 43 s on 4 vCPUs (AMD EPYC).", "Together these used 15 vCPU-minutes."]}}